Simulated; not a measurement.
{"formula": "Sr", "space_group": "Fm-3m", "property": "sound speeds, the Debye temperature, and rough estimates of the thermal conductivity", "method": {"name": "Christoffel's equation for sound, starting from the crystal as relaxed in BEEF-vdW", "program": "VASP 6.6.1", "run_in": "BEEF-vdW", "by_quantity": ["Debye temperature, longitudinal speed of sound, transverse speed of sound: BEEF-vdW, from the elastic constants"], "in_general": "The elastic constants, from strained cells in the ground state's own method, give the speeds and the Debye temperature. Cahill's model gives the conductivity of a glass, and Slack's formula a rough one for the crystal, with no scattering calculated and the anharmonicity guessed from Poisson's ratio. In our test on 51 measured crystals, with r²SCAN's elastic constants, Slack's was typically off by a factor of 2.6, either way. The ground state's own program gives the stresses. Our own scripts fit the elastic constants to them, and apply the published formulas."}, "structure": {"cell": {"a": 6.059}, "sites": [["Sr", "4a", 0, 0, 0]], "relaxed_in": "BEEF-vdW", "starting_structure": "a measured one from the Crystallography Open Database"}, "values": {"longitudinal_sound_speed_of_a_polycrystal_in_km/s": 2.61, "shear_sound_speed_of_a_polycrystal_in_km/s": 1.5, "Debye_mean_of_the_sound_speeds_in_km/s": 1.58, "highest_sound_speed_in_any_direction_in_km/s": 3.09, "lowest_sound_speed_in_any_direction_in_km/s": 0.91, "acoustic_impedance_of_a_polycrystal_in_MRayl": 6.8, "Debye_temperature_from_the_elastic_constants_in_K": 123, "least_lattice_thermal_conductivity_at_300_K_by_Cahill's_model_in_W/(m_K)": 0.21, "lattice_thermal_conductivity_at_300_K_by_Slack's_formula_in_W/(m_K)": null}, "notes_on_the_results": {"notes": ["Sound, from the elastic constants by VASP's BEEF-vdW: in a polycrystal 2.61 km/s lengthwise and 1.50 in shear, from a bulk modulus of 10.0 GPa, a shear modulus of 5.9 GPa and a density of 2.62 g/cm³. Its acoustic impedance is 6.8 MRayl.", "The three waves' speeds in km/s are 2.22, 2.07 and 2.07 along a. Over all directions they range from 0.91 to 3.09.", "Debye temperature: 123 K, from a mean speed of 1.58 km/s, which is over the single crystal's directions and weights the slowest waves most.", "Cahill's model gives 0.21 W/(m K) at 300 K for the conductivity that its lattice would have as a glass, which is roughly the least that it could have.", "In BEEF-vdW it is a metal, whose electrons carry and scatter heat, so Slack's estimate is left out."]}, "run_times": {"this_calculation": ["The learned potential PET-OMat, finite-difference Hessian to precondition DFT's relaxation, 2 runs (1 atom): 1 s each on 4 vCPUs (Intel Xeon).", "VASP, BEEF-vdW relaxation in a fixed cell for the elastic constants, 2 runs (1 atom, 19×19×19 k-mesh, 1 step): 1.9 min each on 16 vCPUs (AMD EPYC).", "Together these used 61 vCPU-minutes."]}}